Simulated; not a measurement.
{"formula": "Ba3Fe3Se7", "space_group": "P6_3mc", "property": "magnetic ordering temperature, exchange couplings and magnons", "method": {"name": "r²SCAN linear response, with a classical Monte Carlo", "program": "The DFT code and UppASD 6.0.2", "known_error": "On insulators it came within a fifth of the measured ordering temperature for 10 of 16 in our first test, but within a quarter for only 3 of 11 in a second, where it gave 0.5 to 5 times the measured one."}, "notes": ["These values belong to the calculated collinear order, which may well not be the real one, and another order would have others.", "The spins are turned slightly, with all the electrons free to relax, and the energy is mapped on E = −Σ J e·e over pairs of unit vectors, so a positive J favours parallel spins.", "The response is on a k-mesh of 36 points, with 272 empty bands and a smearing of 0.05 eV.", "The model leaves out anisotropy, which can hold a collinear order against a small gain.", "The Curie–Weiss temperature is much rougher than an ordering temperature, and can have the wrong sign where couplings compete.", "A coupling's neighbours are the number of such pairs that an atom of its first site has, on average.", "With the same couplings, quantum spins S would have mean-field and Curie–Weiss temperatures (S + 1)/S times as large as these classical ones.", "For Cr, Mn, Fe and Ni, r²SCAN's couplings are about 1.1 to 1.7 times too strong (judging by Alaei et al., arXiv:2504.15764). Classical spins order too low, which partly hides that in the temperature.", "An element's sites are numbered as they come in the structure.", "The remaining notes are on the crystal's structure and ground state.", "A non-collinear magnetic order, of which none was calculated, may be lower.", "Without a U, the gap in r²SCAN+rVV10 of a compound with moments on an open d shell can be several times too narrow.", "r²SCAN+rVV10 can choose the wrong magnetic order, or give one to a crystal that really has none."], "caution": "Some of these results are doubtful; see the notes after them.", "values": {"neel_temperature_K": null, "mean_field_temperature_K": null, "curie_weiss_temperature_K": -516, "model_keeps_the_order": false, "magnon_bandwidth_meV": null, "mean_spins_with_what_they_induce_μB": {"Fe": 4.17}, "chief_couplings": [{"pair": "Fe–Fe", "distance_Å": 2.78, "neighbours": 1.33, "spins": "opposed", "J_meV": -142.3}, {"pair": "Fe–Fe", "distance_Å": 2.78, "neighbours": 0.667, "spins": "parallel", "J_meV": 99.7}, {"pair": "Fe–Fe", "distance_Å": 5.93, "neighbours": 1.33, "spins": "opposed", "J_meV": -0.9}, {"pair": "Fe–Fe", "distance_Å": 5.93, "neighbours": 1.33, "spins": "half opposed", "J_meV": -0.4}, {"pair": "Fe–Fe", "distance_Å": 5.93, "neighbours": 1.33, "spins": "half opposed", "J_meV": 0.3}, {"pair": "Fe–Fe", "distance_Å": 8.1, "neighbours": 4, "spins": "67% opposed", "J_meV": -1.4}, {"pair": "Fe–Fe", "distance_Å": 8.1, "neighbours": 4, "spins": "67% opposed", "J_meV": -0.1}]}, "structure": {"cell": {"a": 10.895, "c": 7.289}, "sites": [["Ba", "6c", 0.1854, 0.8146, 0], ["Fe", "6c", 0.2482, 0.7518, 0.4856], ["Se", "2b", "1/3", "2/3", 0.7391], ["Se", "6c", 0.1308, 0.8692, 0.5811], ["Se", "6c", 0.4556, 0.5444, 0.3122]], "relaxed_in": "r²SCAN+rVV10", "starting_structure": "a measured one from the Crystallography Open Database"}, "ground_state": {"method": "r²SCAN+rVV10", "program": "dft", "energy_above_hull_meV_per_atom": 0, "magnetic_order": "antiferromagnetic"}, "notes_on_the_results": {"notes": ["With all its spins parallel, the crystal lies 246 meV per spin above this order in r²SCAN+rVV10, which is far more than in the model. So its spins don't follow the model, and none of these values can be relied on.", "In this calculation it is an insulator. The moments on Se2 (0.13 μB) and Se3 (0.17 μB) count as induced, and not as spins.", "All of one atom's couplings add up to: Fe +263 meV. In such a sum each counts as positive where it favours this order. The model fades them out between 7 and 14 Å, and each sum is of the faded ones, though the chief couplings are given whole. Pairs that the crystal's symmetry relates have different couplings in this order, which no Heisenberg model on a rigid lattice would give. One cause may be that the order strains the cell, so that the pairs' lengths differ from those listed by up to 0.18 Å. The couplings are therefore averaged for all but the magnons, and then add up to: Fe +45.9 meV. In the model, parallel spins lie 90 meV per spin above this order, with the structure held.", "Cooled in UppASD, the model ends in a spiral or canted state, 12 meV per spin below this order. That gain is 33.5% of the cooled state's energy. In that state the Fe–Fe pairs at 2.78 Å that are parallel in this order have a mean cosine of −0.50, and the Fe–Fe pairs at 2.78 Å that are opposed in this order have a mean cosine of −0.50.", "In a classical Monte Carlo (UppASD) the cooled state orders at 33 K, against 267 K in mean field. Since that state isn't the collinear order that was calculated, neither of its temperatures is given as a value. Couplings from small turns may not hold so far from the calculated order, so they suggest only that turning some spins would lower it.", "The remaining notes are on the crystal's structure and ground state.", "In its magnetic order, a distortion strains the crystal by up to 1.6% and shifts atoms by up to 0.08 Å, which is averaged out in the structure that is given."]}, "run_times": {"this_property": ["r²SCAN single point (26 atoms, 24 k-points, spin-polarised, light settings): 31 s on 16 vCPUs (AMD EPYC).", "r²SCAN single point with exchange couplings (26 atoms, 36 k-points, spin-polarised): 24 min on 32 vCPUs (Intel Xeon).", "UppASD, classical Heisenberg Monte Carlo temperature scan with the model's ground state and spin waves (6 spins and 282 couplings per cell, supercells of some thousands of spins): 45 s on 16 vCPUs (AMD EPYC).", "Together these used 13 vCPU-hours."]}}